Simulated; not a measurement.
{"formula": "InIrSe3", "space_group": "R-3", "property": "Mössbauer parameters", "of": {"nucleus": "193Ir"}, "method": {"name": "r²SCAN", "program": "dft", "known_error": "These runs use's own PAW data, which differ from the ground state's."}, "notes": ["Spin–orbit coupling is left out, which can move the gradients at and beside In and Ir. In our tests it moved some heavy elements' by next to nothing, and Bi's in Bi₂Se₃ by over half."], "structure": {"cell": {"a": 6.605, "c": 17.804}, "sites": [["In", "6c", 0, 0, 0.128], ["Ir", "6c", 0, 0, 0.3423], ["Se", "18f", 0.0219, 0.3922, 0.9212]], "relaxed_in": "r²SCAN", "starting_structure": "a calculated one from the Alexandria database"}, "values": {"sites": {"Ir": {"isomer_shift_mm_per_s": -0.98, "quadrupole_splitting_mm_per_s": 0.52, "Vzz_1e21_V_per_m2": 3.39, "asymmetry": 0, "Vzz_axis": "along c"}}}, "ground_state": {"method": "r²SCAN", "program": "dft", "energy_above_hull_meV_per_atom": 56, "magnetic_order": "none"}, "notes_on_the_results": {"notes": ["The parameters are for atoms at rest. Velocities are for the γ ray of 73 keV. The splitting has the sign of eQVzz, for the ground level's tabulated quadrupole moment Q of +751 mb (Stone, IAEA, INDC(NDS)-0833, 2021).", "By Löwdin's projections in the DFT code, Ir's d orbitals hold 7.92 electrons, and dxy + dx²−y² − (dxz + dyz)/2 − dz² is 0.00, with z along the axis of Vzz. These counts move charge from anions to cations, so they compare only between sites with like neighbours, and to about 0.03 electron. A positive imbalance makes Vzz more positive, but uneven p orbitals, which aren't counted, often outweigh it.", "The isomer shift is against Ir metal, from the density at the nucleus by a straight line that is fitted to the measured shifts of 7 sites. So few sites make the known error itself unsure, and five of them are complex ions, which we calculated in salts of our own choice.", "The remaining notes are on the crystal's structure and ground state.", "At its size, the gap in r²SCAN is typically 20 to 40% too narrow, by our tests, and can be under half the real one."]}, "run_times": {"this_property": ["r²SCAN single point with electric field gradients (10 atoms, 6×6×6 k-mesh): 14 s on 4 vCPUs (Intel Xeon).", "r²SCAN single point (10 atoms, 6×6×6 k-mesh): 30 s on 4 vCPUs (Intel Xeon).", "Together these used 2.9 vCPU-minutes."]}}